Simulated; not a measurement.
{"formula": "MgMnInO4", "space_group": "P4_122", "property": "Bader charges", "method": {"name": "r²SCAN+U (U = 1.7 eV on Mn), with Bader's analysis of the density", "program": "our DFT code", "known_error": "In our tests on over 100 crystals, our DFT code's and VASP's mean charges of an element differed by 0.01 e in the median, and by about 0.3 e at most, in perchlorates, where our DFT code's match a calculation with all the electrons."}, "notes": ["A Bader charge is not an oxidation state: in a salt it's usually smaller, and in an alloy it also counts how the atoms share the space.", "Our own script averages the atoms' charges, and gives any maximum of the density on a bond between two like atoms of a non-metal or metalloid to those atoms.", "The remaining notes are on the crystal's structure and ground state.", "In our tests on oxides, the gap in r²SCAN with a U missed measured ones by 0.5 eV on average, and was about as often too wide as too narrow.", "r²SCAN+U can choose the wrong magnetic order, or give one to a crystal that really has none."], "values": {"mean_charges_e": {"Mg": 1.75, "Mn": 1.84, "In": 1.86, "O": -1.36}, "mean_basin_volumes_Å3": {"Mg": 4.6, "Mn": 7.9, "In": 14.3, "O": 13.5}}, "structure": {"cell": {"a": 5.961, "c": 9.115}, "sites": [["Mg", "4a", 0, 0.2462, 0], ["Mn", "4b", 0.5, 0.2441, 0], ["In", "4c", 0.2564, 0.2564, 0.375], ["O", "8d", 0.0208, 0.2599, 0.7621], ["O", "8d", 0.2606, 0.4674, 0.9911]], "relaxed_in": "r²SCAN+U (U = 1.7 eV on Mn)", "starting_structure": "a calculated one from the Open Quantum Materials Database"}, "ground_state": {"method": "r²SCAN+U", "program": "our DFT code", "energy_above_hull_meV_per_atom": 35, "magnetic_order": "antiferromagnetic"}, "run_times": {"this_property": ["Our DFT code, r²SCAN+U single point with Bader charges (56 atoms, 64 k-points, spin-polarised): 77 s on 16 vCPUs (AMD EPYC)."]}}